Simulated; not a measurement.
{"formula": "RbNaMo3O10", "space_group": "Pnma", "property": "band gap under pressure", "method": {"name": "r²SCAN, from cells of slightly less and more volume with the shape and atoms relaxed, at 0 K", "program": "dft", "known_error": "In our tests of r²SCAN on nine mostly stiff crystals without moments, the gap's dE/d ln V was on average 1.0 eV from the measured one and its dE/dP 7 meV per GPa, though a soft crystal's error per GPa can be many times that."}, "notes": ["The remaining notes are on the crystal's structure and ground state.", "In a wide-gap oxide of Ti, V, Nb, Ta, Mo or W, the gap in r²SCAN is typically 0 to 15% below the measured edge of absorption, by our tests."], "caution": "Some of these results are doubtful; see the notes after them.", "structure": {"cell": {"a": 7.571, "b": 7.573, "c": 15.633}, "sites": [["Rb", "4c", 0.1447, 0.25, 0.1501], ["Na", "4c", 0.0638, 0.25, 0.773], ["Mo", "4c", 0.2449, 0.25, 0.5549], ["Mo", "8d", 0.1129, 0.5012, 0.3983], ["O", "4c", 0.1154, 0.25, 0.4263], ["O", "4c", 0.2836, 0.25, 0.6649], ["O", "4c", 0.4468, 0.25, 0.5078], ["O", "4c", 0.4402, 0.25, 0.9129], ["O", "8d", -0.0013, 0.033, 0.3043], ["O", "8d", 0.1607, 0.0145, 0.5346], ["O", "8d", 0.1729, 0.0292, 0.8669]], "relaxed_in": "r²SCAN", "starting_structure": "a calculated one from the Materials Project"}, "values": {"gap_slope_with_pressure_meV_per_GPa": -6.2, "gap_slope_with_log_volume_eV": 0.19, "least_direct_gap_slope_with_log_volume_eV": 0.38, "hydrostatic_bulk_modulus_GPa": 31.3}, "ground_state": {"method": "r²SCAN", "program": "dft", "energy_above_hull_meV_per_atom": 4, "band_gap_eV": 3.2, "magnetic_order": "none"}, "notes_on_the_results": {"notes": ["With 2% less and more volume (steps of 0.02 in ln V), and the shape and atoms relaxed, the pressure changes by +0.68 and −0.57 GPa, which is a bulk modulus of 31.3 GPa. Each 1% of volume changes a by 0.82%, b by 0.06% and c by 0.12%.", "The r²SCAN gap changes by −3 meV when squeezed and by +4 meV when stretched, so dE/d ln V is 0.19 eV and dE/dP is −6.2 meV per GPa.", "The least direct gap changes by −7 meV when squeezed and by +8 meV when stretched, so its dE/d ln V is 0.38 eV and its dE/dP is −12.0 meV per GPa.", "A slope of under 1 eV in the volume is within the method's error, so even its sign is unsure."]}, "run_times": {"this_property": ["r²SCAN relaxation in a fixed cell, 8 runs (60 atoms, 48 k-points): from 39 s (2 steps) to 2.9 min (6 steps) on 16 vCPUs (Intel Xeon), summing to 13 min.", "r²SCAN single point with band energies, 3 runs (60 atoms, 18 k-points, bands at 26 k-points): 34 to 43 s each on 16 vCPUs (Intel Xeon), summing to 1.9 min.", "Together these used 4.0 vCPU-hours."]}}